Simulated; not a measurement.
{"formula": "FeCo2Ni5", "space_group": "Pbam", "property": "magnetic ground state among collinear orders", "method": {"name": "r²SCAN", "program": "dft", "known_error": "On metals of V to Ni other than oxides and halides in our tests, it told rightly whether a magnet has a net moment or is an antiferromagnet in 82 of 96, made strong magnets' net moments 14% too large on average, and gave moments to 13 of 22 that have no magnetic order. Its competing phases and elements may have used any of our builds. Put on one zero, their energies agreed within 0.13 meV per atom in nine of ten, but about one magnetic run in fifty ended in another state."}, "notes": ["The moments are spins alone, and a site's is that within a sphere whose radius is about 0.4 of its atom's shortest bond.", "A label such as Ni1 counts that element's sites, in the structure's order.", "Moments that are too large can reverse the polarisation's sign, as they do in iron.", "r²SCAN puts the magnetic metals Cr, Fe and Co too low in energy beside many of their compounds, so one that has been made can seem unstable, most of all where that element is among its competing phases.", "In our tests r²SCAN made most magnetic metals' net moments too large, a few by over half. A weak moment can be several times too large, and even a large one may not be real."], "caution": "Some of these results are doubtful; see the notes after them.", "values": {"magnetic_order": "ferromagnetic", "kind_of_order_is_decided_in_this_method": true, "net_moment_μB_per_formula_unit": 10.07, "magnetisation_T": 1.36, "site_moments_μB": {"Fe": 3.01, "Co": 1.97, "Ni1": 0.78, "Ni2": 0.79, "Ni3": 0.72}, "spin_polarisation_at_fermi_level_percent": -68, "list_of_orders": [{"order": "parallel spins", "energy_meV_per_magnetic_atom": 0}, {"order": "spins opposed in none of the Co–Fe pairs at 2.47 Å and all of the Co–Co pairs at 3.55 Å", "energy_meV_per_magnetic_atom": 67}, {"order": "spins opposed in none of the Co–Fe pairs at 2.47 Å and half of the Co–Co pairs at 3.55 Å", "energy_meV_per_magnetic_atom": 72}, {"order": "spins opposed in all of the Co–Fe pairs at 2.47 Å and half of the Co–Co pairs at 3.55 Å", "energy_meV_per_magnetic_atom": 156}, {"order": "Co opposed to Fe (spins opposed in all of the Co–Fe pairs at 2.47 Å and none of the Co–Co pairs at 3.55 Å)", "energy_meV_per_magnetic_atom": 166}]}, "structure": {"cell": {"a": 5.032, "b": 10.104, "c": 3.386}, "sites": [["Fe", "2a", 0, 0, 0], ["Co", "4h", 0.251, 0.1263, 0.5], ["Ni", "2c", 0, 0.5, 0], ["Ni", "4g", 0.0027, 0.7508, 0], ["Ni", "4h", 0.2468, 0.3745, 0.5]], "relaxed_in": "r²SCAN", "starting_structure": "a calculated one from the Alexandria database"}, "ground_state": {"method": "r²SCAN", "program": "dft", "energy_above_hull_meV_per_atom": 50}, "notes_on_the_results": {"notes": ["By their coarse meshes of k-points, the list's energies can be several meV off.", "The polarisation is averaged over about 0.1 eV, and is negative since it favours the minority spin.", "This is the lowest state found from 22 collinear starts. The list's distances and energies, per Fe or Co or Ni atom, are from rougher runs with fewer k-points, on the structure relaxed from parallel spins. With the two compared states relaxed and with the full k-points, the best other state lies 65 meV per Fe or Co or Ni atom higher. The list leaves out further states, from +94 up."]}}